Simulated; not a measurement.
{"formula": "HfS2", "space_group": "R-3m", "property": "Seebeck coefficient against doping and temperature", "of": {"carriers": "electrons"}, "method": {"name": "Boltzmann equation at a constant relaxation time, on HSE06's bands with spin–orbit coupling, as our own script fitted them to its levels and r²SCAN's", "program": "The DFT code and BoltzTraP2 26.3.1"}, "notes": ["BoltzTraP2 interpolated the bands from 418 k-points that symmetry leaves distinct, and misses further points near the edges by about 2 meV.", "Each mass is that of one parabolic band with as many electrons and the same conductivity or Seebeck coefficient.", "The values without an axis are for grains of all orientations side by side.", "While one sign of carrier conducts, the coefficient depends on how the relaxation time changes with energy, and not on its length. The second set of values has scattering in proportion to the density of states, which in doped crystals missed measurements by more, nearly always falling short, and sometimes had the wrong sign.", "The highest power factor is sought among the dopings of 10¹⁷ to 10²¹ per cm³ that give the coefficient the carriers' own sign, and leave the Fermi level within 0.5 eV of the gap.", "Doping only moves the Fermi level in the static crystal's bands, which is crude at 10²¹ per cm³. Phonon drag and polarons are left out, and whether the crystal can be so doped or so heated isn't calculated.", "The remaining notes are on the crystal's structure and ground state.", "The gap in r²SCAN+rVV10 is typically 20 to 30% too narrow, by our tests."], "caution": "Some of these results are doubtful; see the notes after them.", "values": {"net_doping_per_cm3": [1e+18, 1e+19, 1e+20, 1e+21], "seebeck_coefficient_microvolt_per_K": {"300 K": [-539, -342, -159, -44], "600 K": [-630, -433, -240, -86], "900 K": [-686, -488, -292, -122]}, "seebeck_coefficient_with_scattering_by_density_of_states_microvolt_per_K": {"300 K": [-487, -292, -119, -23], "600 K": [-579, -381, -192, -49], "900 K": [-631, -433, -239, -75]}, "seebeck_coefficient_by_axis_microvolt_per_K": {"a": {"300 K": [-540, -343, -160, -45], "600 K": [-632, -434, -242, -89], "900 K": [-688, -491, -296, -127]}, "c": {"300 K": [-536, -339, -156, -39], "600 K": [-623, -425, -232, -73], "900 K": [-672, -473, -278, -100]}}, "conductivity_over_relaxation_time_1e18_per_ohm_m_s": {"300 K": [0.06, 0.6, 5.9, 53], "600 K": [0.057, 0.57, 5.6, 52], "900 K": [0.055, 0.55, 5.4, 50]}, "conductivity_over_relaxation_time_by_axis_1e18_per_ohm_m_s": {"a": {"300 K": [0.072, 0.72, 7.1, 65], "600 K": [0.069, 0.69, 6.9, 64], "900 K": [0.067, 0.67, 6.7, 63]}, "c": {"300 K": [0.035, 0.35, 3.4, 28], "600 K": [0.032, 0.32, 3.2, 26], "900 K": [0.029, 0.29, 2.9, 24]}}, "undoped_seebeck_coefficient_microvolt_per_K": {"900 K": -302}, "undoped_seebeck_coefficient_with_scattering_by_density_of_states_microvolt_per_K": {"900 K": -508}, "undoped_seebeck_coefficient_by_axis_microvolt_per_K": {"a": {"900 K": -494}, "c": {"900 K": 202}}, "undoped_conductivity_over_relaxation_time_1e18_per_ohm_m_s": {"900 K": 0.00035}, "undoped_conductivity_over_relaxation_time_by_axis_1e18_per_ohm_m_s": {"a": {"900 K": 0.00038}, "c": {"900 K": 0.00029}}, "undoped_carriers_of_each_sign_per_cm3": {"900 K": 4100000000000000.0}, "fermi_level_above_the_conduction_band_bottom_eV": {"300 K": [-0.1, -0.04, 0.04, 0.24], "600 K": [-0.25, -0.13, 0.0, 0.23], "900 K": [-0.43, -0.25, -0.06, 0.21]}, "conductivity_mass_in_electron_masses": {"300 K": [0.47, 0.47, 0.48, 0.53], "600 K": [0.49, 0.49, 0.5, 0.55], "900 K": [0.52, 0.52, 0.52, 0.56]}, "seebeck_mass_in_electron_masses": {"300 K": [1.4, 1.4, 1.4, 1.5], "600 K": [1.4, 1.4, 1.5, 1.5], "900 K": [1.5, 1.5, 1.5, 1.5]}, "highest_power_factor_over_relaxation_time_1e10_W_per_m_K2_s": {"300 K": 15, "600 K": 42, "900 K": 75}, "doping_at_that_power_factor_per_cm3": {"300 K": 1e+20, "600 K": 4e+20, "900 K": 8e+20}, "seebeck_coefficient_at_that_power_factor_microvolt_per_K": {"300 K": -133, "600 K": -133, "900 K": -134}, "gap_of_these_bands_eV": 1.75}, "structure": {"cell": {"a": 3.633, "c": 18.021}, "sites": [["Hf", "3a", 0, 0, 0], ["S", "6c", 0, 0, 0.2536]], "relaxed_in": "r²SCAN+rVV10", "starting_structure": "a calculated one from the Alexandria database"}, "ground_state": {"method": "r²SCAN+rVV10", "program": "dft", "energy_above_hull_meV_per_atom": 7, "magnetic_order": "none"}, "notes_on_the_results": {"notes": ["The bands are r²SCAN's, corrected by a fit to HSE06's own levels at 64 k-points. Near the edges the fit misses a point that is left out of it by about 3 meV, on average.", "The bands have a gap of 1.75 eV, against a gap of 1.28 eV in r²SCAN with spin–orbit coupling.", "Within 0.3 eV of their bottom, the conduction bands have minima at the zone-boundary point k = (0, 0.5, 1) (3 valleys). Here k is in the reciprocal axes of the conventional cell. Valleys with a barrier of under 15 meV between them count as one.", "The undoped values hang on the gap, and the coefficient above all on the assumption that electrons and holes have the same relaxation time. At 900 K they hold only for a perfect crystal, since a real one's defects can outnumber so few carriers. At 900 K the coefficient can be tens of μV/K off, since the sums count no state over 18 kT from the Fermi level. At 300 and 600 K the gap is too wide for the sums to give them.", "The remaining notes are on the crystal's structure and ground state.", "The crystal lies 7 meV per atom above another structure of this formula, in space group P-3m1."], "on_the_method": {"known_error": "In our only tests with gaps over 1 eV in r²SCAN, on three oxides and TiCoSb, whose gaps reach 2.2 eV, it fell short of all 14 measured coefficients, typically by a third."}}, "run_times": {"this_property": ["r²SCAN single point, 2 runs (3 atoms): 3 s (196 k-points) and 4 s (500 k-points) on 4 vCPUs (AMD EPYC).", "r²SCAN single point with band energies, 2 runs (3 atoms, 196 k-points): 5 s (bands at 16 k-points) and 6 s (bands at 99 k-points) on 4 vCPUs (AMD EPYC).", "r²SCAN+SOC single point with band energies, 3 runs (3 atoms, 196 k-points): from 7 s (bands at 16 k-points) to 10 s (bands at 58 k-points) on 4 vCPUs (AMD EPYC), summing to 26 s.", "r²SCAN+SOC single point with band energies, 2 runs (3 atoms, 196 k-points): 7 s (bands at 169 k-points) and 10 s (bands at 234 k-points) on 16 vCPUs (AMD EPYC).", "Gaussian-process model of a hybrid's correction to the bands, 3 runs: 1 s each on 4 vCPUs (AMD EPYC), summing to 3 s.", "HSE06+SOC single point with band energies, 2 runs (3 atoms, 108 k-points, light settings): 27 s (bands at 20 k-points) and 31 s (bands at 28 k-points) on 16 vCPUs (AMD EPYC).", "BoltzTraP2, band interpolation and Boltzmann transport (3 atoms, 5 bands, 418 irreducible k-points): 6 s on 4 vCPUs (AMD EPYC).", "BoltzTraP2, band interpolation and search for valleys (3 atoms, 5 bands, 418 irreducible k-points): 5 s on 4 vCPUs (AMD EPYC).", "Together these used 24 vCPU-minutes."]}}